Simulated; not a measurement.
{"formula": "Sn4GeSe5", "space_group": "I4", "property": "band gap", "method": {"name": "HSE06, without phonons or spin–orbit coupling, but for the values that name the coupling", "program": "dft"}, "notes": ["HSE06's band edges were sought on its k-mesh, at points where the ground state's bands lie at or near their edges, and where its own levels pointed to a narrower gap. So a place that symmetry doesn't fix is usually taken from those bands, and is only rough.", "The change that spin–orbit coupling makes to the gap is from HSE06 made self-consistent with it.", "In our tests on 16 gaps under 4 eV, HSE06 with the coupling was 0.2 eV narrower than measured on average, and it can be 1 eV narrower in an ionic crystal.", "Coordinates of k are in the reciprocal axes of the conventional cell."], "values": {"band_gap_eV": 0.52, "gap_type": "indirect, but nearly direct", "valence_top_at": "near k = (0.48, 0.03, 0.44)", "conduction_bottom_at": "near k = (0.45, 0.03, 0.43)", "least_direct_gap_eV": 0.54, "least_direct_gap_at": "near k = (0.48, 0.03, 0.44)", "band_gap_with_spin_orbit_eV": 0.35, "gap_type_with_spin_orbit": "direct, or nearly so", "least_direct_gap_with_spin_orbit_eV": 0.35}, "structure": {"cell": {"a": 9.36, "c": 5.984}, "sites": [["Sn", "8c", 0.1005, 0.3005, 0], ["Ge", "2a", 0, 0, 0.4804], ["Se", "2a", 0, 0, 0.0498], ["Se", "8c", 0.099, 0.2902, 0.525]], "relaxed_in": "r²SCAN+rVV10", "starting_structure": "a calculated one from the Alexandria database"}, "ground_state": {"method": "r²SCAN+rVV10", "program": "dft", "energy_above_hull_meV_per_atom": 54, "band_gap_eV": 0.44, "band_gap_with_spin_orbit_eV": 0.27, "magnetic_order": "none"}, "notes_on_the_results": {"notes": ["At their nearest, the two edges' k-points lie 0.02 Å⁻¹ apart."], "on_the_method": {"known_error": "In our tests on 27 semiconductors to which it gave under 1 eV, HSE06 missed the measured gap by 0.2 eV on average."}}, "run_times": {"this_property": ["HSE06 single point with band energies, 2 runs (10 atoms): 30 s (3×3×3 k-mesh, bands at 4 k-points) and 74 s (81 k-points, bands at 6 k-points) on 16 vCPUs (AMD EPYC).", "HSE06+SOC single point with band energies (10 atoms, 3×3×3 k-mesh, bands at 4 k-points): 3.0 min on 32 vCPUs (AMD EPYC).", "Together these used 2.1 vCPU-hours."]}}